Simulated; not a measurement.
{"formula": "MnFe3", "space_group": "Pmm2", "property": "magnetic ground state among collinear orders", "method": {"name": "r²SCAN", "program": "dft", "known_error": "On metals of V to Ni other than oxides and halides in our tests, it told rightly whether a magnet has a net moment or is an antiferromagnet in 82 of 96, made strong magnets' net moments 14% too large on average, and gave moments to 13 of 22 that have no magnetic order. Its competing phases and elements may have used any of our builds. Put on one zero, their energies agreed within 0.13 meV per atom in nine of ten, but about one magnetic run in fifty ended in another state."}, "notes": ["The moments are spins alone, and a site's is that within a sphere whose radius is about 0.4 of its atom's shortest bond.", "A label such as Fe1 counts that element's sites, in the structure's order.", "Moments that are too large can reverse the polarisation's sign, as they do in iron.", "r²SCAN puts the magnetic metals Cr, Fe and Co too low in energy beside many of their compounds, so one that has been made can seem unstable, most of all where that element is among its competing phases.", "In our tests r²SCAN made most magnetic metals' net moments too large, a few by over half. A weak moment can be several times too large, and even a large one may not be real."], "caution": "Some of these results are doubtful; see the notes after them.", "values": {"magnetic_order": "ferromagnetic", "kind_of_order_is_decided_in_this_method": true, "net_moment_μB_per_formula_unit": 12.12, "magnetisation_T": 2.75, "site_moments_μB": {"Mn": 3.55, "Fe1": 2.97, "Fe2": 2.93, "Fe3": 2.95}, "spin_polarisation_at_fermi_level_percent": -55, "list_of_orders": [{"order": "parallel spins", "energy_meV_per_magnetic_atom": 0}, {"order": "spins opposed in none of the Mn–Mn pairs at 2.48 Å, none of the Fe2–Fe3 pairs at 2.52 Å, none of the Fe1–Mn pairs at 2.55 Å, all of the Fe2–Mn pairs at 2.66 Å and none of the Fe1–Fe3 pairs at 2.69 Å", "energy_meV_per_magnetic_atom": 49}, {"order": "spins opposed in none of the Mn–Mn pairs at 2.48 Å, none of the Fe2–Fe3 pairs at 2.52 Å, all of the Fe1–Mn pairs at 2.55 Å, none of the Fe2–Mn pairs at 2.66 Å and none of the Fe1–Fe3 pairs at 2.69 Å", "energy_meV_per_magnetic_atom": 81}, {"order": "Fe opposed to Mn (spins opposed in none of the Mn–Mn pairs at 2.48 Å, none of the Fe2–Fe3 pairs at 2.52 Å, all of the Fe1–Mn pairs at 2.55 Å, all of the Fe2–Mn pairs at 2.66 Å and none of the Fe1–Fe3 pairs at 2.69 Å)", "energy_meV_per_magnetic_atom": 92}, {"order": "spins opposed in all of the Mn–Mn pairs at 2.48 Å, none of the Fe2–Fe3 pairs at 2.52 Å, all of the Fe1–Mn pairs at 2.55 Å, half of the Fe2–Mn pairs at 2.66 Å and half of the Fe1–Fe3 pairs at 2.69 Å", "energy_meV_per_magnetic_atom": 199}]}, "structure": {"cell": {"a": 2.486, "b": 4.298, "c": 4.8}, "sites": [["Mn", "1a", 0, 0, 0], ["Fe", "1b", 0, 0.5, 0.2862], ["Fe", "1c", 0.5, 0, 0.5094], ["Fe", "1d", 0.5, 0.5, 0.7824]], "relaxed_in": "r²SCAN", "starting_structure": "a calculated one from the Alexandria database"}, "ground_state": {"method": "r²SCAN", "program": "dft", "energy_above_hull_meV_per_atom": 160}, "notes_on_the_results": {"notes": ["By their coarse meshes of k-points, the list's energies can be several meV off.", "The polarisation is averaged over about 0.1 eV, and is negative since it favours the minority spin.", "Another structure of this formula, one from the Materials Project in space group P4/mmm, lies 81 meV per atom below the crystal.", "This is the lowest state found from 40 collinear starts. The list's distances and energies, per Mn or Fe atom, are from rougher runs with fewer k-points, on the structure relaxed from parallel spins. With the two compared states relaxed and with the full k-points, the best other state lies 18.7 meV per Mn or Fe atom higher. The list leaves out further states, from +84 up.", "The best other state, which lay at +49 meV per Mn or Fe atom in the rougher runs, has relaxed into a structure that differs from the ground state's by a strain of up to 2.8% and shifts of up to 0.12 Å. A start with parallel spins that is relaxed from there reaches no clearly lower form."]}}